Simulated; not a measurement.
{"formula": "Nb2PdSi2", "space_group": "C2/m", "property": "Bader charges", "method": {"name": "r²SCAN, with Bader's analysis of the density", "program": "our DFT code", "known_error": "In our tests on over 100 crystals, our DFT code's and VASP's mean charges of an element differed by 0.01 e in the median, and by about 0.3 e at most, in perchlorates, where our DFT code's match a calculation with all the electrons."}, "notes": ["Sites are numbered by element in the order of the structure's list, and are given only where an element's atoms differ by 0.05 e or more.", "A Bader charge is not an oxidation state: in a salt it's usually smaller, and in an alloy it also counts how the atoms share the space.", "Our own script averages the atoms' charges, and gives any maximum of the density on a bond between two like atoms of a non-metal or metalloid to those atoms.", "Electrons between the atoms, as in an electride, count as an atom's unless the density has a maximum there."], "structure": {"cell": {"a": 10.244, "b": 3.702, "c": 9.344, "beta": 119.84}, "sites": [["Nb", "4i", 0.0311, 0, 0.1872], ["Nb", "4i", 0.1985, 0, 0.6012], ["Pd", "4i", 0.2934, 0, 0.1451], ["Si", "4i", 0.3692, 0, 0.938], ["Si", "4i", 0.469, 0, 0.608]], "relaxed_in": "r²SCAN", "starting_structure": "a calculated one from the Open Quantum Materials Database"}, "values": {"mean_charges_e": {"Nb": 1.01, "Pd": -1.16, "Si": -0.43}, "charges_of_unlike_sites_e": {"Nb1": 1.04, "Nb2": 0.97, "Si1": -0.11, "Si2": -0.75}, "mean_basin_volumes_Å3": {"Nb": 14.9, "Pd": 17.6, "Si": 14.7}}, "ground_state": {"method": "r²SCAN", "program": "our DFT code", "energy_above_hull_meV_per_atom": 38, "magnetic_order": "none"}, "run_times": {"this_property": ["Our DFT code, r²SCAN single point with Bader charges (10 atoms, 675 k-points): 21 s on 16 vCPUs (AMD EPYC)."]}}